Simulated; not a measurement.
{"formula": "Ti5Fe4In", "space_group": "P4/mmm", "property": "Bader charges", "method": {"name": "r²SCAN, with Bader's analysis of the density", "program": "our DFT code", "known_error": "In our tests on over 100 crystals, our DFT code's and VASP's mean charges of an element differed by 0.01 e in the median, and by about 0.3 e at most, in perchlorates, where our DFT code's match a calculation with all the electrons."}, "notes": ["Sites are numbered by element in the order of the structure's list, and are given only where an element's atoms differ by 0.05 e or more.", "A Bader charge is not an oxidation state: in a salt it's usually smaller, and in an alloy it also counts how the atoms share the space.", "Our own script averages the atoms' charges, and gives any maximum of the density on a bond between two like atoms of a non-metal or metalloid to those atoms.", "Electrons between the atoms, as in an electride, count as an atom's unless the density has a maximum there.", "The remaining notes are on the crystal's structure and ground state.", "r²SCAN puts the magnetic metals Cr, Fe and Co too low in energy beside many of their compounds, so one that has been made can seem unstable, most of all where that element is among its competing phases.", "r²SCAN can give a metal moments that are too large, or that the real one lacks, and can choose the wrong order."], "caution": "The crystal's structure or ground state is in some doubt; see the notes after the results.", "structure": {"cell": {"a": 3.024, "c": 16.097}, "sites": [["Ti", "1a", 0, 0, 0], ["Ti", "2g", 0, 0, 0.1852], ["Ti", "2g", 0, 0, 0.3673], ["Fe", "2h", 0.5, 0.5, 0.0929], ["Fe", "2h", 0.5, 0.5, 0.281], ["In", "1d", 0.5, 0.5, 0.5]], "relaxed_in": "r²SCAN", "starting_structure": "a calculated one from the Alexandria database"}, "values": {"mean_charges_e": {"Ti": 1.16, "Fe": -1.25, "In": -0.82}, "charges_of_unlike_sites_e": {"Ti1": 1.2, "Ti2": 1.21, "Ti3": 1.09}, "mean_basin_volumes_Å3": {"Ti": 10.8, "Fe": 17.2, "In": 24.3}}, "ground_state": {"method": "r²SCAN", "program": "our DFT code", "energy_above_hull_meV_per_atom": 29, "magnetic_order": "ferrimagnetic", "kind_of_order_is_decided_in_this_method": false}, "notes_on_the_results": {"notes": ["The remaining notes are on the crystal's structure and ground state.", "The magnetic order is undecided, since the lowest states are too close to rank with confidence."]}, "run_times": {"this_property": ["Our DFT code, r²SCAN single point with Bader charges (10 atoms, 576 k-points, spin-polarised): 1.7 min on 4 vCPUs (AMD EPYC)."]}}